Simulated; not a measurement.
{"formula": "Cr3C2", "space_group": "Cmcm", "property": "phonon-limited electrical resistivity", "method": {"name": "An attempt at harmonic phonons and their coupling to each spin's electrons by linear response in PBEsol, without spin–orbit coupling", "program": "dft", "known_error": "It leaves out magnons and disorder of the spins, and in our tests it gave 0.24 to 0.79 times the measured resistivities of seven magnets that are ordered at 300 K, and Fe's current a polarisation of 21%, against 77% measured in a film (arXiv:2412.20531)."}, "notes": ["It's in PBEsol since we don't run r²SCAN's linear response on magnets.", "The remaining notes are on the crystal's structure and ground state.", "A real form can lie above another if it is made at high pressure or temperature. DFT can also misrank two forms, as r²SCAN puts rutile above anatase, and hcp Co above bcc.", "r²SCAN puts the magnetic metals Cr, Fe and Co too low in energy beside many of their compounds, so one that has been made can seem unstable, most of all where that element is among its competing phases.", "r²SCAN can give a metal moments that are too large, or that the real one lacks, and can choose the wrong order."], "values": {"resistivity_300K_microohm_cm": null}, "structure": {"cell": {"a": 2.823, "b": 9.227, "c": 7.023}, "sites": [["Cr", "4c", 0, 0.102, 0.25], ["Cr", "8f", 0, 0.36, 0.0694], ["C", "4a", 0, 0, 0], ["C", "4c", 0, 0.7457, 0.25]], "relaxed_in": "r²SCAN", "starting_structure": "a calculated one from the Materials Project"}, "ground_state": {"method": "r²SCAN", "program": "dft", "energy_above_hull_meV_per_atom": 27, "magnetic_order": "antiferromagnetic"}, "notes_on_the_results": {"notes": ["No value is given. PBEsol loses its moments, so the response would be of another state than the ground state's. Either state may be the real one.", "The remaining notes are on the crystal's structure and ground state.", "The crystal lies 27 meV per atom above another structure of this formula, a measured one (COD 9009906) in space group Pnma."]}, "run_times": {"this_property": ["PBEsol single point, 2 runs (20 atoms): 11 s (60 k-points, spin-polarised) and 31 s (520 k-points) on 4 vCPUs (AMD EPYC).", "PBEsol single point (20 atoms, 520 k-points, spin-polarised): 16 s on 16 vCPUs (AMD EPYC).", "PBEsol relaxation (20 atoms, 216 k-points, 6 steps): 12 s on 16 vCPUs (AMD EPYC).", "Together these used 10 vCPU-minutes."]}}